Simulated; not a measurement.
{"formula": "Sc2CoZn3", "space_group": "R-3m", "property": "magnetocrystalline anisotropy and orbital moments", "method": {"name": "r²SCAN with spin–orbit coupling, in the projected form, by second variation, summed by tetrahedra", "program": "dft", "known_error": "On 20 ferromagnetic metals in our tests, given their measured structures and orders, it had the measured easy direction for 16 and the anisotropy constant within a factor of two for 10, but another order can reverse its sign. r²SCAN has no unique form for spins that can tilt. On 60 random magnets with small cells, in the DFT code but with smearing, older PAW data and coarser k-meshes, the spin–orbit part in its multicollinear form, which we trust less, differed from the projected form's by a median of 21%, and had the other sign for 6. In the projected form, second variation came within 10% of self-consistent runs for 56 of the 58 of those that had both."}, "notes": ["The anisotropy is for 0 K, and includes the dipolar energy. We haven't tested the orbital moments against measurements.", "The remaining notes are on the crystal's structure and ground state.", "r²SCAN puts the magnetic metals Cr, Fe and Co too low in energy beside many of their compounds, so one that has been made can seem unstable, most of all where that element is among its competing phases.", "r²SCAN can give a metal moments that are too large, or that the real one lacks, and can choose the wrong order."], "values": {"anisotropy_constant_MJ_per_m3": -0.099, "anisotropy_energy_meV_per_magnetic_atom": -0.059, "easy_plane_at_right_angles_to": "c", "direction_is_clear_of_the_k_point_error": true, "spin_magnetisation_T": 0.09, "orbital_moments_μB": {"spins along c": {"Sc": -0.005, "Co": 0.062}, "spins along a": {"Sc": -0.003, "Co": 0.074}}}, "structure": {"cell": {"a": 5.069, "c": 12.741}, "sites": [["Sc", "6c", 0, 0, 0.3736], ["Co", "3a", 0, 0, 0], ["Zn", "9d", 0.5, 0, 0.5]], "relaxed_in": "r²SCAN", "starting_structure": "a calculated one from the Alexandria database"}, "ground_state": {"method": "r²SCAN", "program": "dft", "energy_above_hull_meV_per_atom": 37, "magnetic_order": "ferromagnetic"}, "notes_on_the_results": {"notes": ["Spin–orbit coupling is added to the collinear state by second variation. In r²SCAN the spin moments within atomic spheres are Sc −0.18, Co 1.54 μB.", "The spins lie in the plane at right angles to c. Along c they cost 0.059 meV per magnetic atom more, so K = −0.099 MJ/m³, to within about 0.007 from the k-points and how they are summed.", "In meV per magnetic atom, the energy along a less that along c is made of −0.062 from spin–orbit coupling in second variation with smearing, +0.000 from removing the smearing and +0.004 from the dipolar fields between the atoms (without a sample's shape). Half the change in each element's spin–orbit energy is Sc +0.005, Co −0.051, Zn −0.015. That splits what two elements cause together equally between them, and would add up to the first part if second order were exact.", "Orbital moments are means over a site's atoms, projected on orthogonalised (Löwdin) atomic orbitals, in second variation, and positive where parallel to the atom's spin.", "The anisotropy field 2|K|/M would be 2.75 T, but no field, magnetic hardness or energy product is given as a value where μ₀M is under 0.2 T.", "The dipolar part is summed over the spin density of the run without spin–orbit coupling. It leaves out each atom's field on itself, taking an atom to be all the points that lie nearest to it. With touching spheres as the atoms, it would be +0.006 meV per magnetic atom, in place of +0.004.", "In its projected form, r²SCAN sees the spin density only along the direction that is being tested, so a tilt of the spins away from that direction has no exchange field.", "The finest k-mesh has 3,456 points. The directions' energies are summed on it by tetrahedra, which have no smearing but converge more slowly with the k-mesh. The density, the spin and orbital moments and the elements' shares have a Gaussian smearing of 0.1 eV. The PAW data and the cutoff, of 561 eV, are the defaults of the DFT code."]}, "run_times": {"this_property": ["r²SCAN single point (6 atoms, 432 k-points, spin-polarised): 25 s on 4 vCPUs (Intel Xeon).", "NumPy and SciPy, dipolar sum over the spin density: 5 s on 4 vCPUs (Intel Xeon).", "r²SCAN single point with force-theorem magnetic anisotropy, continued from the converged state (6 atoms, 432 k-points, 3,456-point k-mesh for the non-self-consistent bands, spin-polarised): 2.9 min on 4 vCPUs (Intel Xeon).", "Together these used 13 vCPU-minutes."]}}